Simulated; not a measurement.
{"material": "amorphous Si₆₅B₂₁Mg₁₄ oxide", "family": "silicate glasses and oxynitrides", "design": {"base": "Si", "second": "B", "second_percent": 21, "third": "Mg", "third_percent": 14, "fourth": null, "fourth_percent": 0, "nitrogen": 0}, "nominal_atomic_percent": {"B": 7.62, "Mg": 5.08, "O": 63.7, "Si": 23.59}, "method": "The learned potential PET-MAD-S 1.6 cooled 6 melts of about 101 atoms (starting temperature 4200 to 4400 K) at 120 K/ps, with its pressure corrected to DFT's, to 45% of their starting temperature, and then to 300 K in a few ps. r²SCAN+rVV10 then relaxed each glass's atoms and volume at 0 K. Springs kept the hot anions from pairing. So fast a quench leaves more disorder than a real glass has, and the composition may really crystallise or unmix. VASP then calculated the cells in r²SCAN+rVV10 at one k-point, without spin. A cell counts as relaxed if no force is over 0.15 eV/Å. A learned potential proposes how the ions follow a strain or a field, and directions in which it slides are pinned. That can leave one cell's modulus a fifth too high. The moduli are Voigt's averages, an upper bound. Neighbours are counted within 1.32 times the cation's usual distance to its three nearest anions, and their means are over the cations. The mean bond length averages each kind of bond's median. The formation energy is from the elements' crystals and molecules, whose runs had their own cutoff and k-meshes, with no correction. The electrons' responses are plain r²SCAN's. The spectrum is of independent electrons on a finer mesh, with the empty bands raised by HSE06's shift. Tauc's line is fitted where α is 30,000 to 200,000 per cm, and no gap is given where it ends well below the cells' lowest transitions. The index is at 633 nm, from ε∞ in a finite field, with that spectrum's dispersion.", "check_against_measurements": {"summary": "Against measurements on dense films and bulk glasses of oxides and oxynitrides, this method's mean error, and its root-mean-square error in a change, were: density 1% low and 5% (45 cases); Young's modulus 18% low and 21% (29 cases); index 1% high and 3% (34 cases); dielectric constant κ 3% low and 37% (76 cases); Tauc gap 13% low and 23% (31 cases, and 1 with no value). Over amorphous materials of all sorts, they were 1% high and 2% for 50 bond lengths, and 1% high and 13% for 53 coordination numbers. No formation energy or thermal conductivity was compared.", "properties": {"density": {"bar": "met", "least_change_taken_as_resolved": "12%"}, "Young's modulus": {"bar": "missed, with an error in a change of 21% (23% among films), against a bar of 11% and 64% for predicting no change", "least_change_taken_as_resolved": "26%"}, "refractive index": {"bar": "missed, with an error in a change of 4.1% among films, against a bar of 3.5% and 19% for predicting no change", "least_change_taken_as_resolved": "7%"}, "dielectric constant κ": {"bar": "missed, with an error in a change of 37% (45% among films), against a bar of 15% and 90% for predicting no change", "least_change_taken_as_resolved": "57%"}, "Tauc gap": {"bar": "missed, with an error in a change of 23%, against a bar of 9% and 39% for predicting no change", "least_change_taken_as_resolved": "26%"}, "mean bond length": {"bar": "missed, with an error in a change of 2.7% among films, against a bar of 2% and 22% for predicting no change", "least_change_taken_as_resolved": "4%"}, "mean coordination number": {"bar": "missed, with an error in a change of 13% (15% among films), against a bar of 10% and 69% for predicting no change", "least_change_taken_as_resolved": "17%"}}}, "density_g_per_cm3": {"mean": 2.25, "standard_error": 0.041, "cells": 6}, "youngs_modulus_gpa": {"mean": 57.828, "standard_error": 2.68, "cells": 6}, "refractive_index": {"mean": 1.486, "standard_error": 0.007, "cells": 4}, "static_dielectric_constant": {"mean": 4.49, "standard_error": 0.13, "cells": 4}, "tauc_gap_ev": {"mean": 7.092, "standard_error": 0.058, "cells": 4}, "mean_coordination": {"mean": 3.868, "standard_error": 0.019, "cells": 6}, "mean_bond_length_angstrom": {"mean": 1.641, "standard_error": 0.005, "cells": 6}, "formation_energy_ev_per_atom": {"mean": -2.867, "standard_error": 0.01, "cells": 6}, "reuss_lower_bound_on_youngs_modulus_gpa": 50.975, "neighbours": {"B": {"O": {"number": 3.109, "median_distance_angstrom": 1.37}}, "Mg": {"O": {"number": 4.323, "median_distance_angstrom": 2.02}}, "O": {"B": {"number": 0.37, "median_distance_angstrom": 1.37}, "Mg": {"number": 0.347, "median_distance_angstrom": 2.02}, "Si": {"number": 1.487, "median_distance_angstrom": 1.62}}, "Si": {"O": {"number": 4.014, "median_distance_angstrom": 1.62}}}, "spectrum": {"note": "Near and below the gap it includes the defect states that so fast a quench leaves.", "photon_energy_ev": [6.1, 6.6, 7.1, 7.6, 8.1, 8.6, 9.1, 9.6, 10.1], "epsilon_2": [0.003, 0.015, 0.045, 0.093, 0.161, 0.285, 0.47, 0.875, 1.221]}, "notes_on_the_results": {"remarks": ["HSE06's highest filled and lowest empty levels at Γ, which may be a defect's, lie 6.11, 6.10, 5.55, 6.18 eV apart in the cells. It puts the six levels on each side of the gap 1.11 eV further apart, on average, than r²SCAN does.", "Tauc's line is fitted to the cells' mean r²SCAN spectrum of independent electrons, raised by that much, where α is 30,000 to 200,000 cm⁻¹. α first reaches 10,000 cm⁻¹ at 7.15 eV and 100,000 cm⁻¹ at 8.95 eV.", "The cells' own indices are 1.491, 1.472, 1.480, 1.502, and those cells' mean density is 2.246 g/cm³."]}, "run_times": ["melt and quench on the learned potential PET-MAD-S 1.6 (with VASP's single points, to correct its pressure), 6 runs (99 to 102 atoms): 3,308 to 6,121 s each on 4 vCPUs (AMD EPYC, Intel Xeon).", "r²SCAN+rVV10 relaxation in VASP, 6 runs (99 to 102 atoms): 188 to 1,030 s each on 16 vCPUs (AMD EPYC, Intel Xeon).", "r²SCAN response to a field in VASP, 4 runs (102 atoms): 764 to 1,784 s each on 16 vCPUs (AMD EPYC, Intel Xeon).", "r²SCAN response to a field in VASP (again, by damped steps, as the Born charges had missed their sum rule), 4 runs (102 atoms): 1,750 to 2,620 s each on 16 vCPUs (AMD EPYC, Intel Xeon).", "r²SCAN+rVV10 force constants in VASP, 4 runs (102 atoms): 418 to 1,044 s each on 16 vCPUs (AMD EPYC, Intel Xeon).", "r²SCAN+rVV10 elastic constants in VASP, 6 runs (99 to 102 atoms): 575 to 1,376 s each on 16 vCPUs (AMD EPYC, Intel Xeon).", "HSE06 levels in VASP, 4 runs (102 atoms): 108 to 202 s each on 16 vCPUs (AMD EPYC, Intel Xeon).", "r²SCAN optical spectrum in VASP, 4 runs (102 atoms): 400 to 814 s each on 16 vCPUs (AMD EPYC, Intel Xeon)."]}